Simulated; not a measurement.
{"material": "amorphous Al₇₃Hf₂₀Y₇ oxide", "nominal_atomic_percent": {"Al": 28.08, "Hf": 7.69, "O": 61.54, "Y": 2.69}, "how_its_cells_were_made": "The learned potential PET-MAD-S 1.6 cooled 6 melts of about 100 atoms (starting temperature 3200 to 4300 K) at 70 to 95 K/ps, with its pressure corrected to DFT's, to 45% of their starting temperature, and then to 300 K in a few ps. VASP, in r²SCAN+rVV10 without spin, then relaxed each glass's atoms and volume at 0 K. Springs kept the hot anions from pairing. So fast a quench leaves more disorder than a real glass has, and the composition may really crystallise or unmix.", "cell": "Number 6 of 6. One cell's values scatter about the glass's.", "atoms_in_the_cell": {"Al": 27, "Hf": 7, "O": 59, "Y": 3}, "structure": {"method": "A learned potential's quench, last relaxed in r²SCAN+rVV10 by our DFT code.", "cubic_cell_side_angstrom": 10.347, "positions_angstrom": {"Al": [[5.39, 4.01, 2.48], [2.07, 9.78, 3.63], [6.46, 9.97, 7.49], [7.6, 7.26, 8.34], [0.79, 4.88, 4.14], [4.32, 1.25, 8.93], [2.07, 2.39, 8.88], [6.99, 2.19, 9.24], [5.13, 4.5, 5.12], [4.01, 4.17, 10.34], [4.57, 9.38, 5.21], [2.15, 7.42, 5.88], [7.84, 9.35, 5.05], [9.81, 1.28, 4.07], [2.9, 9.64, 7.78], [0.37, 9.83, 6.22], [7.66, 4.3, 7.14], [1.0, 5.06, 7.32], [9.71, 3.39, 9.37], [10.13, 2.94, 6.27], [7.54, 0.63, 2.15], [9.43, 7.19, 0.35], [4.73, 4.16, 7.72], [5.32, 8.66, 2.28], [10.02, 9.54, 1.85], [6.49, 6.14, 0.58], [1.1, 5.13, 0.2]], "Hf": [[4.3, 0.94, 1.4], [4.6, 7.05, 8.04], [3.06, 6.44, 2.91], [8.09, 6.58, 3.02], [2.67, 2.13, 5.69], [2.4, 8.27, 0.48], [8.62, 3.72, 1.91]], "O": [[7.66, 7.77, 4.46], [9.0, 9.62, 6.32], [8.27, 5.87, 0.75], [0.28, 4.9, 8.9], [4.81, 10.27, 7.93], [6.37, 3.5, 8.17], [1.72, 4.99, 2.41], [2.77, 1.13, 7.62], [8.22, 0.26, 3.81], [0.73, 9.47, 0.44], [2.25, 3.82, 10.26], [1.53, 3.26, 7.24], [9.56, 5.18, 3.28], [0.39, 1.91, 9.31], [9.3, 7.93, 1.99], [3.27, 8.36, 8.98], [5.12, 3.0, 3.94], [5.66, 1.43, 10.13], [8.93, 2.44, 5.08], [4.16, 3.33, 6.23], [9.0, 3.19, 7.65], [8.79, 8.11, 9.34], [6.18, 6.88, 9.39], [7.55, 0.71, 8.35], [4.04, 3.03, 1.54], [4.17, 9.22, 1.07], [1.07, 9.54, 7.79], [4.1, 5.35, 8.93], [1.38, 8.85, 5.18], [4.51, 8.33, 3.81], [2.15, 8.32, 2.58], [3.02, 1.03, 10.13], [6.81, 4.05, 5.62], [0.35, 10.26, 3.3], [3.96, 2.97, 8.84], [6.23, 10.14, 5.62], [4.6, 5.36, 3.59], [5.54, 4.7, 0.77], [8.19, 2.96, 10.24], [5.94, 10.32, 2.42], [8.13, 5.86, 7.59], [1.92, 6.26, 4.6], [2.7, 0.81, 2.58], [0.08, 4.7, 5.83], [3.34, 0.29, 4.96], [3.65, 8.41, 6.45], [7.05, 4.81, 2.8], [3.33, 6.5, 0.94], [0.8, 6.84, 0.27], [6.39, 7.36, 1.87], [10.27, 3.95, 0.76], [0.6, 1.21, 5.68], [9.92, 2.33, 2.66], [2.03, 6.44, 7.27], [7.18, 2.31, 2.4], [1.7, 3.23, 4.32], [6.47, 8.24, 7.4], [8.72, 0.08, 1.02], [4.96, 5.66, 6.58]], "Y": [[6.83, 2.06, 4.71], [1.66, 2.78, 1.98], [9.69, 10.25, 9.2]]}}, "density": {"method": "The volume that VASP's r²SCAN+rVV10 gave after the learned potential's quench.", "known_error": "It was 4% from the measured density (root mean square) in 45 oxide glasses and dense films.", "g_per_cm3": 4.78}, "thermal_conductivity": {"method": "Calculated by the harmonic theory of Allen and Feldman, in r²SCAN+rVV10 without spin, by our plane-wave PAW DFT code. That relaxed the cell's atoms again at its volume, to 0.003 eV/Å, and found its force constants by perturbation theory, at 500 eV and Γ. They were interpolated to 4×4×4 wavevectors, with the long-ranged forces of the Born charges. A mode's diffusivity sums its couplings to the others by the heat flux, and we gave that sum's delta function a Gaussian's standard deviation of 1.5 meV, which is four spacings of the lower half of the modes. The modes have Bose–Einstein statistics, and the structure is frozen at every temperature. Anharmonicity, the long free paths of sound waves, any electrons' heat and a film's interfaces are left out.", "known_error": "It usually reads low, and it failed its check on films. For about 55 bulk oxide glasses at room temperature, it gave a median 0.8 of the measured value, and 0.65 to 1.1 for eight in ten. About a quarter of those were measured as diffusivities, which we multiplied by our own heat capacities. For 19 oxide and nitride films the median was 0.8 too, but that range was 0.5 to 1.6, and it predicted the changes between one laboratory's films no better than assuming none. In–Zn and In–Ga–Zn oxides read 0.45 to 0.75, and no oxide of Hf or Zr could be checked. Other temperatures are nearly unchecked, and the cold values can be much lower still, as Si₃N₄'s was at 100 K.", "at_300_k_w_per_m_k": 1.01, "along_x_y_and_z_at_300_k_w_per_m_k": [1.01, 0.997, 1.01], "by_temperature_w_per_m_k": {"100 K": 0.4, "150 K": 0.613, "200 K": 0.782, "250 K": 0.911, "300 K": 1.01, "400 K": 1.13, "500 K": 1.21, "600 K": 1.25}}, "dielectric_response": {"method": "Perturbation theory in r²SCAN+rVV10 by our DFT code, on a shifted 2×2×2 mesh, with the ions' part from the harmonic modes at Γ. One soft mode can dominate that part in a cell.", "known_error": "These weren't themselves checked against measurements. In 356 oxide cells both constants were a median 2% above those of a method in VASP, whose static constant erred by about 25% against measured oxides. That one was 1.6 to 1.8 times too high for five of nine films with much La or Zr, and only 0.4 to 0.6 of the four highest measured constants, those of Nb₂O₅, SrTa₂O₆, LaLuO₃ and a bismuth borate.", "electronic_dielectric_constant": 3.21, "static_dielectric_constant": 10.5, "mean_born_charges_e": {"Al": 2.84, "Hf": 4.58, "O": -2.03, "Y": 3.74}}, "run_times": ["r²SCAN+rVV10 relaxation, perturbation theory with a field and Allen–Feldman sums in our DFT code (96 atoms): 396 s on 16 vCPUs (AMD EPYC)."]}